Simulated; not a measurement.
{"formula": "HgCd2Se3", "space_group": "Cc", "property": "point defect", "of": {"defect": "Hg on Cd's site", "site": ["Cd", "4a", 0.4986, 0.083, 0.5007]}, "method": {"name": "r²SCAN+rVV10 supercell at one k-point, searched from several starting structures in PBEsol, corrected for its size, and set against HSE06's band edges", "program": "VASP 6.6.1, with our DFT code for the band edges and the permittivity, and pydefect 0.10.1 for the correction", "known_error": "This sort of defect wasn't checked systematically, but donors' levels deeper than 0.1 eV were 0.4 eV from measured ones on average, and anion vacancies' 0.6 eV; formation energies were 0.5 eV off for Schottky and Frenkel pairs, nearly all in halides, and a like calculation of neutral oxygen vacancies was 0.8 eV off."}, "notes": ["Charges from +2 to −2 were calculated, in a supercell of 48 atoms whose images lie 11.4 Å apart. There, at one mean-value k-point, away from Γ, VASP relaxed 15 defect structures with PBEsol, and then, with r²SCAN+rVV10, the best at each charge that the defect held. A relaxation stops, often at its first step in the second functional, once it is predicted to gain under 4 meV more in the first or 8 meV in the second, and that gain is counted. One that runs out of steps may have up to 50 meV left. The size correction (after Kumagai and Oba) uses a static permittivity of 12.6 to 13.7 by axis, from our DFT code's perturbation theory with r²SCAN. That functional gives this crystal a direct gap of only 0.48 eV, so the permittivity is a rough one, from a coarse k-mesh that avoids the points of high symmetry. Of two sites it is on the one that is lowest at a charge of 0, by 0.00 eV in PBEsol. Its other charges were started only there, and on another site its levels may differ.", "An electron that might trap itself beside it wasn't sought. Only the nearest neighbours are listed, so longer bonds may be left out.", "The remaining notes are on the crystal's structure and ground state.", "With spin–orbit coupling a gap in r²SCAN+rVV10 is usually too narrow, so it needn't be nearer the real one than the gap without."], "caution": "The crystal's structure or ground state is in some doubt; see the notes after the results.", "structure": {"cell": {"a": 7.488, "b": 12.97, "c": 7.495, "beta": 109.52}, "sites": [["Hg", "4a", 0, 0.0839, 0], ["Cd", "4a", 0.0005, 0.25, 0.5007], ["Cd", "4a", 0.4986, 0.083, 0.5007], ["Se", "4a", 0.3732, 0.4159, 0.1234], ["Se", "4a", 0.3744, 0.2486, 0.627], ["Se", "4a", 0.3773, 0.0836, 0.127]], "relaxed_in": "r²SCAN+rVV10", "starting_structure": "a calculated one from the Alexandria database"}, "values": {"host_band_gap_eV": 0.94, "stable_charges": [0], "transition_levels": [], "formation_energy_with_fermi_level_at_valence_band_top_eV": {"+2": 0.72, "0": 0.05}, "formation_energy_with_fermi_level_in_mid_gap_eV": 0.05, "growth_for_these_energies": {"favours_the_defect": "most", "chemical_potentials_from_elements_at_0_K_eV": {"Hg": 0.0, "Cd": -0.95}, "in_equilibrium_with": ["the phases into which the crystal would decompose, in its place", "solid HgSe from the Materials Project"]}}, "ground_state": {"method": "r²SCAN+rVV10", "program": "our DFT code", "energy_above_hull_meV_per_atom": 12, "magnetic_order": "none"}, "notes_on_the_results": {"notes": ["Aligned by the mean electrostatic potential, HSE06's valence-band top lies 0.25 eV below r²SCAN+rVV10's, and its conduction-band bottom 0.26 eV above r²SCAN+rVV10's, whose gap is 0.42 eV with the supercell's settings. These values leave out spin–orbit coupling, which narrows the ground state's gap by 0.10 eV. Unless it is said below, a deep level stays put while those edges move, so its depth changes by that edge's shift.", "The defect is neutral at every Fermi level, with no level in the gap. No positive state was found to be stable in the gap (though the crossing (+2/0) lies only 0.34 eV inside the valence band).", "At a charge of 0, it has 4 Se at 2.65 to 2.67 Å, where Cd had 4 Se at 2.64 Å.", "At a charge of +2 it or the atoms near it can rearrange, but the best such structure that was found misses being stable by 0.67 eV where it comes nearest: it has 3 Se at 2.49 to 3.00 Å, where Cd had 4 Se at 2.64 Å (of which 1 Se is now 3.07 Å away), and lies 1.2 Å off the site, and 2 Se atoms have moved 0.9 to 1.0 Å towards the defect's site.", "These energies put the crystal 12 meV per atom above its competing phases of other formulas, which is within the functional's error, so it is taken as level with them, which narrows the chemical potentials' range or fixes them.", "The remaining notes are on the crystal's structure and ground state.", "In r²SCAN+rVV10, a gap as narrow as this crystal's is often half the real one, or less."]}, "run_times": {"this_property": ["Our DFT code, r²SCAN single point, 2 runs (12 atoms): 16 s (3×3×3 k-mesh) and 46 s (5×5×5 k-mesh) on 4 vCPUs (AMD EPYC).", "Our DFT code, r²SCAN single point with band energies (12 atoms, 84 k-points, bands at 136 k-points): 34 s on 16 vCPUs (AMD EPYC).", "Our DFT code, r²SCAN single point with band energies, 2 runs (12 atoms): 28 s (63 k-points, bands at 4 k-points) and 34 s (84 k-points, bands at 5 k-points) on 4 vCPUs (AMD EPYC).", "Our DFT code, HSE06 single point (12 atoms, 60 k-points): 2.1 min on 32 vCPUs (AMD EPYC).", "Our DFT code, r²SCAN DFPT permittivity and Born charges with their ground state (12 atoms, 3×3×3 k-mesh): 4.6 min on 16 vCPUs (AMD EPYC).", "Our DFT code, r²SCAN DFPT Γ-point phonons with their ground state (12 atoms, 3×3×3 k-mesh): 34 min on 16 vCPUs (AMD EPYC).", "pydefect, finite-size charge corrections, 13 runs: 1 to 2 s each on 4 vCPUs, summing to 25 s.", "Its runs, timed or not, include those on the perfect crystal, and any on an element, but not those behind its hull of competing phases."]}}